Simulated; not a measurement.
{"pair": "Al–Si", "atomic_numbers": [13, 14], "series": ["Short-range repulsion between Al and another atom", "Short-range repulsion between Si and another atom"], "about": "The energy of two neutral atoms as they're pushed together, over that of the separate atoms in the same method. It sets how an ion scatters and slows in plasma etching, sputtering and implantation. Each value is that of the lowest electronic state found with the nuclei at rest. A real collision can be too fast to stay in that state, and can eject electrons, and in a solid the neighbours change the last few eV.", "method": "All-electron calculations in PySCF, spin-unrestricted, with scalar relativity (spin-free X2C), Gaussian nuclei, density fitting and no spin–orbit coupling. The basis is Dyall's uncontracted all-electron triple-zeta one, to which we added even-tempered diffuse functions, and d and f functions in its gaps. It has no counterpoise correction. Of the functionals, r²SCAN is the main one, and only ωB97M-V has a term for dispersion.", "search": "At each distance r²SCAN searched the spins and the numbers of filled σ, π, δ and φ orbitals, in the like double-zeta basis, with real orbitals and the symmetry C2v. It moved one electron at a time, tried the neighbouring distances' configurations and orbitals, and tried opposite spins on the two atoms. The other methods ranked up to twelve of its configurations within 2 eV of its lowest, in that basis. Its own lowest few and each of theirs were then run in the triple-zeta basis, where each method gives its lowest. They all start from r²SCAN's orbitals, so they can miss a state that it puts higher or lacks, as where Hartree–Fock would part the two spins further, or slide into another of the same symmetry. No solution's stability was tested, so one may be a saddle point, and too high. For each free atom, up to eight within 2 eV were run in every method. A d-block atom was also run from every high-spin filling of its s and d orbitals, and of their hybrids. Under about 100 eV, Hartree–Fock then made a like search of its own for the pair, and gives the lower of its two results. MP2 and CCSD(T) weren't run on that search's states.", "correlated_methods": "CCSD(T) is unrestricted MP2 in the triple-zeta basis, plus the difference between CCSD(T) and MP2 in the double-zeta one, without its highest empty orbitals. For the pair it's the lowest over the configurations that are lowest in r²SCAN, ωB97M-V or MP2. A run with an amplitude over 0.6 has broken down, and isn't counted, for the pair or for an atom. CCSD(T) also needs the same Hartree–Fock determinant in both bases. So under 100 eV it isn't given where a jump in the difference between their MP2 correlation energies suggests otherwise, as at about 0.2% of points. MP2 and CCSD(T) correlate all 27 electrons.", "formulas": "ZBL, Kr–C and Molière aren't calculations of this pair. They're the general screened Coulomb formulas that simulators of sputtering and implantation use, with the last two on Firsov's screening length, as in SDTrimSP's manual (Mutzke et al., report IPP 2019-02).", "numerical_checks": "A sample of 89 pairs was searched again, about twice as widely. Atoms with open d shells are the hardest to search, and there is one such atom in 39 of those pairs, and two in 14. Of the sample's 1845 distances, the second search was over 0.05 eV lower at 5 (at worst by 0.08 eV, for Mg–La at 2.2 Å, or 4% of its energy of 2.11 eV), and the first at 4 (at worst by 0.12 eV, for Br–Zr at 2 Å, or 7.1% of its energy of -1.67 eV). At 24 test geometries of 12 pairs, a much finer grid, exact integrals on the same density, and dropping fewer nearly dependent functions each moved r²SCAN's repulsion by at most 0.004 eV, and at most 0.7%.", "lab_check": "This sort of pair hasn't been checked against measurements, which we have only for pairs of noble gases. Pairs of noble gases missed our check against 26 curves of 14 pairs, which were fitted to the scattering of fast beams between 1954 and 1974, and mostly come from one review (Leonas, Sov. Phys. Usp. 15, 266 (1973)). At the middles of those curves, from 0.4 to 78 eV, r²SCAN's closest approach is off by a mean 5.4% (the mark was 5%, the signed mean is +3.7% and the worst 13%), CCSD(T)'s by 5.4% and the ZBL formula's by 9.7%. In its changes between pairs, of a mean 0.61 Å, r²SCAN is off by 21% (the mark was a third), with the right sign in 219 of the 222 over 0.1 Å.", "free_atoms_in_r²SCAN": {"Al": {"spin": 1, "highest_filled_level_eV": -3.33}, "Si": {"spin": 2, "highest_filled_level_eV": -4.9}}, "energies_eV": [{"distance_Å": 0.125, "r²SCAN": 9378.6, "LDA": 9364.6, "PBE0": 9377.8, "ωB97M-V": 9381.4, "Hartree–Fock": 9392.1, "MP2": 9380.9, "CCSD(T)": 9382.9, "ZBL": 8911.5, "Kr–C": 9267.9, "Molière": 8866.0}, {"distance_Å": 0.15, "r²SCAN": 6912.4, "LDA": 6899.1, "PBE0": 6911.6, "ωB97M-V": 6914.9, "Hartree–Fock": 6924.9, "MP2": 6915.2, "CCSD(T)": 6916.6, "ZBL": 6499.1, "Kr–C": 6789.3, "Molière": 6504.2}, {"distance_Å": 0.2, "r²SCAN": 4067.7, "LDA": 4057.0, "PBE0": 4067.0, "ωB97M-V": 4069.7, "Hartree–Fock": 4077.6, "MP2": 4069.9, "CCSD(T)": 4070.9, "ZBL": 3796.0, "Kr–C": 4019.3, "Molière": 3866.4}, {"distance_Å": 0.25, "r²SCAN": 2559.1, "LDA": 2550.3, "PBE0": 2558.3, "ωB97M-V": 2560.4, "Hartree–Fock": 2566.2, "MP2": 2560.0, "CCSD(T)": 2560.7, "ZBL": 2404.6, "Kr–C": 2591.4, "Molière": 2516.2}, {"distance_Å": 0.3, "r²SCAN": 1704.1, "LDA": 1696.5, "PBE0": 1703.2, "ωB97M-V": 1705.0, "Hartree–Fock": 1709.8, "MP2": 1704.3, "CCSD(T)": 1704.8, "ZBL": 1607.9, "Kr–C": 1765.9, "Molière": 1742.6}, {"distance_Å": 0.35, "r²SCAN": 1196.5, "LDA": 1189.9, "PBE0": 1195.7, "ωB97M-V": 1197.4, "Hartree–Fock": 1201.1, "MP2": 1196.8, "CCSD(T)": 1197.1, "ZBL": 1118.6, "Kr–C": 1251.1, "Molière": 1262.6}, {"distance_Å": 0.4, "r²SCAN": 883.4, "LDA": 877.2, "PBE0": 882.5, "ωB97M-V": 884.1, "Hartree–Fock": 887.7, "MP2": 883.8, "CCSD(T)": 883.9, "ZBL": 802.7, "Kr–C": 912.4, "Molière": 946.0}, {"distance_Å": 0.45, "r²SCAN": 683.1, "LDA": 676.8, "PBE0": 682.1, "ωB97M-V": 683.1, "Hartree–Fock": 687.8, "MP2": 683.1, "CCSD(T)": 683.5, "ZBL": 590.5, "Kr–C": 680.7, "Molière": 727.1}, {"distance_Å": 0.5, "r²SCAN": 529.1, "LDA": 523.6, "PBE0": 528.7, "ωB97M-V": 529.3, "Hartree–Fock": 535.4, "MP2": 529.9, "CCSD(T)": 530.3, "ZBL": 443.5, "Kr–C": 517.3, "Molière": 569.8}, {"distance_Å": 0.6, "r²SCAN": 299.1, "LDA": 295.7, "PBE0": 298.9, "ωB97M-V": 299.3, "Hartree–Fock": 302.2, "MP2": 298.9, "CCSD(T)": 299.3, "ZBL": 262.9, "Kr–C": 312.2, "Molière": 365.1}, {"distance_Å": 0.7, "r²SCAN": 176.3, "LDA": 173.9, "PBE0": 176.4, "ωB97M-V": 176.7, "Hartree–Fock": 178.9, "MP2": 176.2, "CCSD(T)": 176.5, "ZBL": 164.0, "Kr–C": 197.5, "Molière": 243.2}, {"distance_Å": 0.8, "r²SCAN": 109.8, "LDA": 108.0, "PBE0": 110.0, "ωB97M-V": 110.2, "Hartree–Fock": 112.2, "MP2": 109.8, "CCSD(T)": 110.1, "ZBL": 106.3, "Kr–C": 129.5, "Molière": 166.2}, {"distance_Å": 0.9, "r²SCAN": 71.92, "LDA": 70.41, "PBE0": 72.2, "ωB97M-V": 72.29, "Hartree–Fock": 74.24, "MP2": 72.03, "CCSD(T)": 72.29, "ZBL": 70.9, "Kr–C": 87.44, "Molière": 115.7}, {"distance_Å": 1.0, "r²SCAN": 49.03, "LDA": 47.73, "PBE0": 49.31, "ωB97M-V": 49.34, "Hartree–Fock": 51.29, "MP2": 49.22, "CCSD(T)": 49.45, "ZBL": 48.44, "Kr–C": 60.44, "Molière": 81.65}, {"distance_Å": 1.1, "r²SCAN": 34.33, "LDA": 33.19, "PBE0": 34.6, "ωB97M-V": 34.59, "Hartree–Fock": 36.54, "MP2": 34.57, "CCSD(T)": 34.78, "ZBL": 33.74, "Kr–C": 42.58, "Molière": 58.24}, {"distance_Å": 1.2, "r²SCAN": 24.32, "LDA": 23.3, "PBE0": 24.56, "ωB97M-V": 24.54, "Hartree–Fock": 26.47, "MP2": 24.57, "CCSD(T)": 24.77, "ZBL": 23.89, "Kr–C": 30.46, "Molière": 41.9}, {"distance_Å": 1.3, "r²SCAN": 17.07, "LDA": 16.03, "PBE0": 17.23, "ωB97M-V": 17.26, "Hartree–Fock": 19.26, "MP2": 17.26, "CCSD(T)": 17.38, "ZBL": 17.16, "Kr–C": 22.06, "Molière": 30.36}, {"distance_Å": 1.4, "r²SCAN": 11.42, "LDA": 10.44, "PBE0": 11.57, "ωB97M-V": 11.62, "Hartree–Fock": 13.59, "MP2": 11.55, "CCSD(T)": 11.7, "ZBL": 12.49, "Kr–C": 16.15, "Molière": 22.13}, {"distance_Å": 1.5, "r²SCAN": 7.193, "LDA": 6.267, "PBE0": 7.332, "ωB97M-V": 7.409, "Hartree–Fock": 9.251, "MP2": 7.299, "CCSD(T)": 7.446, "ZBL": 9.194, "Kr–C": 11.92, "Molière": 16.21}, {"distance_Å": 1.6, "r²SCAN": 4.082, "LDA": 3.225, "PBE0": 4.23, "ωB97M-V": 4.332, "Hartree–Fock": 6.045, "MP2": 4.185, "CCSD(T)": 4.323, "ZBL": 6.845, "Kr–C": 8.859, "Molière": 11.93}, {"distance_Å": 1.8, "r²SCAN": 0.336, "LDA": -0.395, "PBE0": 0.512, "ωB97M-V": 0.648, "Hartree–Fock": 1.872, "MP2": 0.46, "CCSD(T)": 0.571, "ZBL": 3.91, "Kr–C": 4.976, "Molière": 6.537}, {"distance_Å": 2.0, "r²SCAN": -1.619, "LDA": -2.088, "PBE0": -1.514, "ωB97M-V": -1.328, "Hartree–Fock": -0.397, "MP2": -1.436, "CCSD(T)": -1.344, "ZBL": 2.314, "Kr–C": 2.843, "Molière": 3.626}, {"distance_Å": 2.2, "r²SCAN": -2.518, "LDA": -2.933, "PBE0": -2.404, "ωB97M-V": -2.22, "Hartree–Fock": -1.35, "MP2": -2.306, "CCSD(T)": -2.223, "ZBL": 1.412, "Kr–C": 1.645, "Molière": 2.032}], "closest_approach": {"about": "The turning point of a head-on collision with that energy in the centre-of-mass frame, by interpolating each method's energies.", "values": [{"energy_eV": 1, "distance_Å": {"r²SCAN": 1.753, "LDA": 1.704, "PBE0": 1.765, "ωB97M-V": 1.774, "Hartree–Fock": 1.861, "MP2": 1.761, "CCSD(T)": 1.769, "ZBL": 2.347, "Kr–C": 2.385, "Molière": 2.449}, "formulas'_errors_in_%_of_r²SCAN's_distance": {"ZBL": 33.9, "Kr–C": 36.0, "Molière": 39.7}, "of_the_methods_but_Hartree–Fock": {"spread_in_%_of_r²SCAN's_distance": 4.0, "against_ZBL": "all stop the atoms closer together"}}, {"energy_eV": 3, "distance_Å": {"r²SCAN": 1.645, "LDA": 1.609, "PBE0": 1.653, "ωB97M-V": 1.658, "Hartree–Fock": 1.733, "MP2": 1.65, "CCSD(T)": 1.656, "ZBL": 1.899, "Kr–C": 1.981, "Molière": 2.065}, "formulas'_errors_in_%_of_r²SCAN's_distance": {"ZBL": 15.4, "Kr–C": 20.4, "Molière": 25.5}, "of_the_methods_but_Hartree–Fock": {"spread_in_%_of_r²SCAN's_distance": 3.0, "against_ZBL": "all stop the atoms closer together"}}, {"energy_eV": 10, "distance_Å": {"r²SCAN": 1.43, "LDA": 1.409, "PBE0": 1.434, "ωB97M-V": 1.435, "Hartree–Fock": 1.48, "MP2": 1.433, "CCSD(T)": 1.437, "ZBL": 1.472, "Kr–C": 1.559, "Molière": 1.658}, "formulas'_errors_in_%_of_r²SCAN's_distance": {"ZBL": 2.9, "Kr–C": 9.0, "Molière": 15.9}, "of_the_methods_but_Hartree–Fock": {"spread_in_%_of_r²SCAN's_distance": 1.9, "against_ZBL": "all stop the atoms closer together"}}, {"energy_eV": 30, "distance_Å": {"r²SCAN": 1.139, "LDA": 1.129, "PBE0": 1.142, "ωB97M-V": 1.141, "Hartree–Fock": 1.161, "MP2": 1.141, "CCSD(T)": 1.144, "ZBL": 1.133, "Kr–C": 1.205, "Molière": 1.304}, "formulas'_errors_in_%_of_r²SCAN's_distance": {"ZBL": -0.5, "Kr–C": 5.8, "Molière": 14.5}, "of_the_methods_but_Hartree–Fock": {"spread_in_%_of_r²SCAN's_distance": 1.3, "against_ZBL": "they disagree on the sign"}}, {"energy_eV": 100, "distance_Å": {"r²SCAN": 0.821, "LDA": 0.817, "PBE0": 0.822, "ωB97M-V": 0.822, "Hartree–Fock": 0.827, "MP2": 0.821, "CCSD(T)": 0.822, "ZBL": 0.815, "Kr–C": 0.865, "Molière": 0.941}, "formulas'_errors_in_%_of_r²SCAN's_distance": {"ZBL": -0.8, "Kr–C": 5.3, "Molière": 14.6}, "of_the_methods_but_Hartree–Fock": {"spread_in_%_of_r²SCAN's_distance": 0.6, "against_ZBL": "all stop the atoms farther apart"}}, {"energy_eV": 300, "distance_Å": {"r²SCAN": 0.599, "LDA": 0.597, "PBE0": 0.599, "ωB97M-V": 0.6, "Hartree–Fock": 0.601, "MP2": 0.599, "CCSD(T)": 0.6, "ZBL": 0.574, "Kr–C": 0.608, "Molière": 0.647}, "formulas'_errors_in_%_of_r²SCAN's_distance": {"ZBL": -4.3, "Kr–C": 1.5, "Molière": 8.0}, "of_the_methods_but_Hartree–Fock": {"spread_in_%_of_r²SCAN's_distance": 0.4, "against_ZBL": "all stop the atoms farther apart"}}, {"energy_eV": 1000, "distance_Å": {"r²SCAN": 0.3786, "LDA": 0.3775, "PBE0": 0.3785, "ωB97M-V": 0.3787, "Hartree–Fock": 0.3793, "MP2": 0.3787, "CCSD(T)": 0.3787, "ZBL": 0.3664, "Kr–C": 0.3851, "Molière": 0.39}, "formulas'_errors_in_%_of_r²SCAN's_distance": {"ZBL": -3.2, "Kr–C": 1.7, "Molière": 3.0}, "of_the_methods_but_Hartree–Fock": {"spread_in_%_of_r²SCAN's_distance": 0.3, "against_ZBL": "all stop the atoms farther apart"}}, {"energy_eV": 3000, "distance_Å": {"r²SCAN": 0.2321, "LDA": 0.2317, "PBE0": 0.2321, "ωB97M-V": 0.2321, "Hartree–Fock": 0.2324, "MP2": 0.2321, "CCSD(T)": 0.2322, "ZBL": 0.2249, "Kr–C": 0.2325, "Molière": 0.2285}, "formulas'_errors_in_%_of_r²SCAN's_distance": {"ZBL": -3.1, "Kr–C": 0.2, "Molière": -1.5}, "of_the_methods_but_Hartree–Fock": {"spread_in_%_of_r²SCAN's_distance": 0.2, "against_ZBL": "all stop the atoms farther apart"}}]}, "momentum_transfer_cross_section": {"about": "The classical scattering integral of 1 − cos θ over the impact area, at that energy in the centre-of-mass frame, by our own quadrature. A calculated curve counts only where it's positive, so the pair's attraction is left out. The nuclear stopping is the energy that the moving atom loses to one at rest, integrated over the impact area, and so is that area times half its loss in a head-on collision. It's for the elements' mean masses, and leaves out electronic stopping.", "values": [{"energy_eV": 100, "area_Å²": {"r²SCAN": 2.65, "LDA": 2.62, "PBE0": 2.66, "ωB97M-V": 2.66, "Hartree–Fock": 2.71, "MP2": 2.66, "CCSD(T)": 2.66, "ZBL": 2.59, "Kr–C": 2.92, "Molière": 3.47}, "formulas'_errors_in_%_of_r²SCAN's_area": {"ZBL": -2.6, "Kr–C": 10.2, "Molière": 30.7}, "nuclear_stopping": {"Al on Si": {"energy_in_the_laboratory_eV": 196, "eV_Å²": {"r²SCAN": 260.0, "ZBL": 253.0}}, "Si on Al": {"energy_in_the_laboratory_eV": 204, "eV_Å²": {"r²SCAN": 271.0, "ZBL": 264.0}}}}, {"energy_eV": 300, "area_Å²": {"r²SCAN": 1.42, "LDA": 1.41, "PBE0": 1.42, "ωB97M-V": 1.42, "Hartree–Fock": 1.43, "MP2": 1.41, "CCSD(T)": 1.42, "ZBL": 1.34, "Kr–C": 1.51, "Molière": 1.76}, "formulas'_errors_in_%_of_r²SCAN's_area": {"ZBL": -5.4, "Kr–C": 6.6, "Molière": 24.2}, "nuclear_stopping": {"Al on Si": {"energy_in_the_laboratory_eV": 588, "eV_Å²": {"r²SCAN": 416.0, "ZBL": 394.0}}, "Si on Al": {"energy_in_the_laboratory_eV": 612, "eV_Å²": {"r²SCAN": 433.0, "ZBL": 410.0}}}}, {"energy_eV": 1000, "area_Å²": {"r²SCAN": 0.644, "LDA": 0.639, "PBE0": 0.643, "ωB97M-V": 0.644, "Hartree–Fock": 0.647, "MP2": 0.644, "CCSD(T)": 0.644, "ZBL": 0.58, "Kr–C": 0.647, "Molière": 0.697}, "formulas'_errors_in_%_of_r²SCAN's_area": {"ZBL": -9.9, "Kr–C": 0.5, "Molière": 8.3}, "nuclear_stopping": {"Al on Si": {"energy_in_the_laboratory_eV": 1961, "eV_Å²": {"r²SCAN": 631.0, "ZBL": 568.0}}, "Si on Al": {"energy_in_the_laboratory_eV": 2041, "eV_Å²": {"r²SCAN": 657.0, "ZBL": 591.0}}}}, {"energy_eV": 3000, "area_Å²": {"r²SCAN": 0.253, "LDA": 0.252, "PBE0": 0.253, "ωB97M-V": 0.253, "Hartree–Fock": 0.254, "MP2": 0.253, "CCSD(T)": 0.253, "ZBL": 0.237, "Kr–C": 0.258, "Molière": 0.257}, "formulas'_errors_in_%_of_r²SCAN's_area": {"ZBL": -6.3, "Kr–C": 2.0, "Molière": 1.8}, "nuclear_stopping": {"Al on Si": {"energy_in_the_laboratory_eV": 5882, "eV_Å²": {"r²SCAN": 743.0, "ZBL": 697.0}}, "Si on Al": {"energy_in_the_laboratory_eV": 6123, "eV_Å²": {"r²SCAN": 774.0, "ZBL": 725.0}}}}]}, "electronic_states": {"about": "In r²SCAN. The screening is the energy as a share of the bare nuclei's repulsion. The spin is the excess of electrons with one spin over those with the other, or 2S. Where S² is well over S(S + 1), the determinant mixes several spin states, and its spin needn't be the true ground state's. Other methods' spins are given where their lowest configuration's differs. A dipole is positive if the second atom's end is. The next configuration's energy is over the lowest's, and is given only where one that was run lies within 1 eV. It has to differ in its numbers of σ, π, δ or φ electrons, or of doubly filled orbitals.", "values": [{"distance_Å": 0.125, "screening": 0.447, "electrons": "13 σ, 12 π, 2 δ", "spin": 3, "S²": 3.75, "highest_filled_level_eV": -1.81, "dipole_D": 0.59, "spin_in_other_methods": {"Hartree–Fock": 1}, "next_configuration_eV": 0.58, "starts_tried": 13}, {"distance_Å": 0.15, "screening": 0.396, "electrons": "14 σ, 12 π, 1 δ", "spin": 1, "S²": 0.75, "highest_filled_level_eV": -3.92, "dipole_D": 0.73, "spin_in_other_methods": {"LDA": 3}, "next_configuration_eV": 0.12, "starts_tried": 13}, {"distance_Å": 0.2, "screening": 0.31, "electrons": "14 σ, 12 π, 1 δ", "spin": 1, "S²": 0.75, "highest_filled_level_eV": -4.61, "dipole_D": 0.77, "next_configuration_eV": 0.66, "starts_tried": 12}, {"distance_Å": 0.25, "screening": 0.244, "electrons": "14 σ, 12 π, 1 δ", "spin": 1, "S²": 0.75, "highest_filled_level_eV": -5.25, "dipole_D": 0.78, "next_configuration_eV": 0.92, "starts_tried": 11}, {"distance_Å": 0.3, "screening": 0.195, "electrons": "14 σ, 12 π, 1 δ", "spin": 1, "S²": 0.75, "highest_filled_level_eV": -5.79, "dipole_D": 0.69, "starts_tried": 13}, {"distance_Å": 0.35, "screening": 0.16, "electrons": "14 σ, 12 π, 1 δ", "spin": 1, "S²": 1.35, "highest_filled_level_eV": -5.16, "dipole_D": 0.35, "next_configuration_eV": 0.51, "starts_tried": 18}, {"distance_Å": 0.4, "screening": 0.135, "electrons": "14 σ, 12 π, 1 δ", "spin": 1, "S²": 1.48, "highest_filled_level_eV": -4.66, "dipole_D": 0.13, "next_configuration_eV": 0.33, "starts_tried": 16}, {"distance_Å": 0.45, "screening": 0.117, "electrons": "15 σ, 12 π", "spin": 1, "S²": 0.76, "highest_filled_level_eV": -5.56, "dipole_D": 0.15, "next_configuration_eV": 0.23, "starts_tried": 12}, {"distance_Å": 0.5, "screening": 0.101, "electrons": "15 σ, 12 π", "spin": 1, "S²": 0.76, "highest_filled_level_eV": -4.93, "dipole_D": -1.54, "starts_tried": 7}, {"distance_Å": 0.6, "screening": 0.0685, "electrons": "15 σ, 12 π", "spin": 1, "S²": 0.76, "highest_filled_level_eV": -6.69, "dipole_D": -0.55, "starts_tried": 8}, {"distance_Å": 0.7, "screening": 0.0471, "electrons": "15 σ, 12 π", "spin": 1, "S²": 0.76, "highest_filled_level_eV": -6.91, "dipole_D": -0.64, "starts_tried": 6}, {"distance_Å": 0.8, "screening": 0.0335, "electrons": "15 σ, 12 π", "spin": 1, "S²": 0.76, "highest_filled_level_eV": -6.7, "dipole_D": -0.73, "starts_tried": 6}, {"distance_Å": 0.9, "screening": 0.0247, "electrons": "15 σ, 12 π", "spin": 1, "S²": 0.77, "highest_filled_level_eV": -6.57, "dipole_D": -0.79, "next_configuration_eV": 0.97, "starts_tried": 6}, {"distance_Å": 1.0, "screening": 0.0187, "electrons": "15 σ, 12 π", "spin": 1, "S²": 0.77, "highest_filled_level_eV": -6.44, "dipole_D": -0.85, "next_configuration_eV": 0.82, "starts_tried": 6}, {"distance_Å": 1.1, "screening": 0.0144, "electrons": "15 σ, 12 π", "spin": 1, "S²": 0.77, "highest_filled_level_eV": -6.27, "dipole_D": -0.92, "next_configuration_eV": 0.6, "starts_tried": 7}, {"distance_Å": 1.2, "screening": 0.0111, "electrons": "15 σ, 12 π", "spin": 1, "S²": 0.77, "highest_filled_level_eV": -6.04, "dipole_D": -1.02, "next_configuration_eV": 0.3, "starts_tried": 8}, {"distance_Å": 1.3, "screening": 0.00847, "electrons": "16 σ, 11 π", "spin": 1, "S²": 0.77, "highest_filled_level_eV": -6.16, "dipole_D": -0.67, "next_configuration_eV": 0.08, "starts_tried": 10}, {"distance_Å": 1.4, "screening": 0.0061, "electrons": "16 σ, 11 π", "spin": 1, "S²": 0.77, "highest_filled_level_eV": -5.85, "dipole_D": -0.9, "next_configuration_eV": 0.49, "starts_tried": 11}, {"distance_Å": 1.5, "screening": 0.00412, "electrons": "16 σ, 11 π", "spin": 1, "S²": 0.77, "highest_filled_level_eV": -5.55, "dipole_D": -1.13, "next_configuration_eV": 0.91, "starts_tried": 12}, {"distance_Å": 1.6, "screening": 0.00249, "electrons": "16 σ, 11 π", "spin": 1, "S²": 0.77, "highest_filled_level_eV": -5.29, "dipole_D": -1.33, "starts_tried": 12}, {"distance_Å": 1.8, "screening": 0.00023, "electrons": "16 σ, 11 π", "spin": 1, "S²": 0.78, "highest_filled_level_eV": -4.88, "dipole_D": -1.61, "spin_in_other_methods": {"Hartree–Fock": 3}, "next_configuration_eV": 0.27, "starts_tried": 15}, {"distance_Å": 2.0, "screening": -0.00124, "electrons": "17 σ, 10 π", "spin": 3, "S²": 3.75, "highest_filled_level_eV": -4.83, "dipole_D": -0.87, "next_configuration_eV": 0.34, "starts_tried": 14}, {"distance_Å": 2.2, "screening": -0.00211, "electrons": "17 σ, 10 π", "spin": 3, "S²": 3.75, "highest_filled_level_eV": -4.98, "dipole_D": -1.03, "next_configuration_eV": 0.78, "starts_tried": 16}]}, "convergence_with_the_basis": [{"distance_Å": 0.25, "r²SCAN_eV": {"double_zeta": 2585.0, "triple_zeta": 2559.1, "quadruple_zeta": 2557.7}, "triple_over_quadruple_in_%": 0.1}, {"distance_Å": 0.6, "r²SCAN_eV": {"double_zeta": 300.5, "triple_zeta": 299.1, "quadruple_zeta": 299.0}, "triple_over_quadruple_in_%": 0.0}, {"distance_Å": 1.1, "r²SCAN_eV": {"double_zeta": 34.64, "triple_zeta": 34.33, "quadruple_zeta": 34.31}, "triple_over_quadruple_in_%": 0.1}, {"distance_Å": 1.6, "r²SCAN_eV": {"double_zeta": 4.192, "triple_zeta": 4.082, "quadruple_zeta": 4.077}, "triple_over_quadruple_in_%": 0.1}], "against_VASP": {"about": "How close VASP's PAW files can come. These are other runs than those above: r²SCAN without spin and with Fermi smearing of 0.3 eV, for the pair and its atoms, so that both codes treat spin and occupations alike. The values are free energies. VASP had its PBE-made files, a cubic box of 11 Å and the stated cutoff. Its error is against PySCF with all electrons, and includes those of its frozen cores, its overlapping spheres, its cutoff and its box, and that of PySCF's basis. The box's reached 3.5% in tests with Cs, at 3 eV. VASP's error is given as a percentage only where the all-electron repulsion is over 3 eV. A null is a run that didn't converge or finish, as VASP's may not where its spheres overlap far.", "values": [{"distance_Å": 0.7, "all_electrons_eV": 176.6, "VASP_eV": {"Al and Si at 400 eV": 100.6, "Al_sv_GW and Si_sv_GW at 900 eV": null}, "error_in_%": {"Al and Si at 400 eV": -43.0}}, {"distance_Å": 0.8, "all_electrons_eV": 110.1, "VASP_eV": {"Al and Si at 400 eV": 76.12, "Al_sv_GW and Si_sv_GW at 900 eV": null}, "error_in_%": {"Al and Si at 400 eV": -30.8}}, {"distance_Å": 0.9, "all_electrons_eV": 72.14, "VASP_eV": {"Al and Si at 400 eV": 57.92, "Al_sv_GW and Si_sv_GW at 900 eV": null}, "error_in_%": {"Al and Si at 400 eV": -19.7}}, {"distance_Å": 1.0, "all_electrons_eV": 49.19, "VASP_eV": {"Al and Si at 400 eV": 43.79, "Al_sv_GW and Si_sv_GW at 900 eV": 50.03}, "error_in_%": {"Al and Si at 400 eV": -11.0, "Al_sv_GW and Si_sv_GW at 900 eV": 1.7}}, {"distance_Å": 1.1, "all_electrons_eV": 34.41, "VASP_eV": {"Al and Si at 400 eV": 32.64, "Al_sv_GW and Si_sv_GW at 900 eV": 37.56}, "error_in_%": {"Al and Si at 400 eV": -5.1, "Al_sv_GW and Si_sv_GW at 900 eV": 9.2}}, {"distance_Å": 1.2, "all_electrons_eV": 24.26, "VASP_eV": {"Al and Si at 400 eV": 23.77, "Al_sv_GW and Si_sv_GW at 900 eV": 25.49}, "error_in_%": {"Al and Si at 400 eV": -2.0, "Al_sv_GW and Si_sv_GW at 900 eV": 5.1}}, {"distance_Å": 1.3, "all_electrons_eV": 16.87, "VASP_eV": {"Al and Si at 400 eV": 16.73, "Al_sv_GW and Si_sv_GW at 900 eV": 17.23}, "error_in_%": {"Al and Si at 400 eV": -0.8, "Al_sv_GW and Si_sv_GW at 900 eV": 2.1}}, {"distance_Å": 1.4, "all_electrons_eV": 11.31, "VASP_eV": {"Al and Si at 400 eV": 11.24, "Al_sv_GW and Si_sv_GW at 900 eV": 11.41}, "error_in_%": {"Al and Si at 400 eV": -0.7, "Al_sv_GW and Si_sv_GW at 900 eV": 0.8}}, {"distance_Å": 1.5, "all_electrons_eV": 7.117, "VASP_eV": {"Al and Si at 400 eV": 7.052, "Al_sv_GW and Si_sv_GW at 900 eV": 7.141}, "error_in_%": {"Al and Si at 400 eV": -0.9, "Al_sv_GW and Si_sv_GW at 900 eV": 0.3}}, {"distance_Å": 1.6, "all_electrons_eV": 4.008, "VASP_eV": {"Al and Si at 400 eV": 3.956, "Al_sv_GW and Si_sv_GW at 900 eV": 4.013}, "error_in_%": {"Al and Si at 400 eV": -1.3, "Al_sv_GW and Si_sv_GW at 900 eV": 0.1}}, {"distance_Å": 1.8, "all_electrons_eV": 0.211, "VASP_eV": {"Al and Si at 400 eV": 0.187, "Al_sv_GW and Si_sv_GW at 900 eV": 0.21}}]}, "run_times": ["a free atom's levels in PySCF, in r²SCAN and then Hartree–Fock, to choose its frozen core, 2 runs (1 atoms): 2 s each on 16 vCPUs (AMD EPYC).", "all-electron runs of a free atom in PySCF: a search of its configurations in r²SCAN, and then LDA, PBE0, ωB97M-V, Hartree–Fock, MP2 and CCSD(T), 2 runs (1 atoms): 12 to 30 s each on 16 vCPUs (AMD EPYC).", "all-electron runs of the pair at each distance in PySCF: a search of its configurations in r²SCAN, and then LDA, PBE0, ωB97M-V, Hartree–Fock, MP2 and CCSD(T) (2 atoms): 2,214 s on 16 vCPUs (AMD EPYC).", "a search of the pair's configurations, in all-electron Hartree–Fock in PySCF (2 atoms): 99 s on 16 vCPUs (AMD EPYC).", "all-electron r²SCAN single points without spin in PySCF, of the pair and its atoms (2 atoms): 30 s on 16 vCPUs (AMD EPYC)."]}